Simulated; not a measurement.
{"formula": "Ti3WMn2", "space_group": "P4/mmm", "property": "magnetocrystalline anisotropy and orbital moments", "method": {"name": "r²SCAN with spin–orbit coupling, in the projected form, by second variation, summed by tetrahedra", "program": "dft", "known_error": "On 20 ferromagnetic metals in our tests, given their measured structures and orders, it had the measured easy direction for 16 and the anisotropy constant within a factor of two for 10, but another order can reverse its sign. r²SCAN has no unique form for spins that can tilt. On 60 random magnets with small cells, in the DFT code but with smearing, older PAW data and coarser k-meshes, the spin–orbit part in its multicollinear form, which we trust less, differed from the projected form's by a median of 21%, and had the other sign for 6. In the projected form, second variation came within 10% of self-consistent runs for 56 of the 58 of those that had both."}, "notes": ["With so heavy an element, second variation can be a third off a self-consistent result.", "The anisotropy is for 0 K, and includes the dipolar energy. We haven't tested the orbital moments against measurements.", "An element's sites are numbered as they come in the structure.", "The remaining notes are on the crystal's structure and ground state.", "r²SCAN can give a metal moments that are too large, or that the real one lacks, and can choose the wrong order.", "r²SCAN's large moments on Mn made several metals' volumes over 5% too large in our tests."], "structure": {"cell": {"a": 3.197, "c": 9.078}, "sites": [["Ti", "1a", 0, 0, 0], ["Ti", "2g", 0, 0, 0.3341], ["W", "1d", 0.5, 0.5, 0.5], ["Mn", "2h", 0.5, 0.5, 0.1568]], "relaxed_in": "r²SCAN", "starting_structure": "a calculated one from the Alexandria database"}, "values": {"anisotropy_constant_MJ_per_m3": 2.41, "anisotropy_energy_meV_per_magnetic_atom": 0.7, "easy_axis": "c", "direction_is_clear_of_the_k_point_error": true, "orbital_moments_μB": {"spins along c": {"Ti1": -0.011, "Ti2": -0.041, "Mn": 0.005}, "spins along a": {"Ti1": -0.008, "Ti2": -0.028, "Mn": 0.004}}}, "ground_state": {"method": "r²SCAN", "program": "dft", "energy_above_hull_meV_per_atom": 54, "magnetic_order": "antiferromagnetic"}, "notes_on_the_results": {"notes": ["In the calculated order, spins are parallel out to 5.34 Å, and opposed in all of the Mn–Mn pairs at 6.23 Å and in none at 6.39 Å. The real crystal's pattern can be another.", "Spin–orbit coupling is added to the collinear state by second variation. In r²SCAN the spin moments within atomic spheres are Ti1 ±1.06, Ti2 ±0.44, Mn ±3.19 μB. The magnetic atoms are taken to be those of Mn.", "The easy axis is c. Spins at right angles to it, along a, cost 0.70 meV per magnetic atom more, so K = 2.41 MJ/m³, to within about 0.07 from the k-points and how they are summed.", "In meV per magnetic atom, the energy along a less that along c is made of +0.69 from spin–orbit coupling in second variation with smearing, +0.04 from removing the smearing and −0.03 from the dipolar fields between the atoms (without a sample's shape). Half the change in each element's spin–orbit energy is Ti −0.03, W +0.61, Mn +0.09. That splits what two elements cause together equally between them, and would add up to the first part if second order were exact.", "Orbital moments are means over a site's atoms, projected on orthogonalised (Löwdin) atomic orbitals, in second variation, and positive where parallel to the atom's spin.", "The dipolar part is summed over the spin density of the run without spin–orbit coupling. It leaves out each atom's field on itself, taking an atom to be all the points that lie nearest to it.", "In its projected form, r²SCAN sees the spin density only along the direction that is being tested, so a tilt of the spins away from that direction has no exchange field.", "The finest k-mesh has 1,568 points. The directions' energies are summed on it by tetrahedra, which have no smearing but converge more slowly with the k-mesh. The density, the spin and orbital moments and the elements' shares have a Gaussian smearing of 0.1 eV. The PAW data and the cutoff, of 528 eV, are the defaults of the DFT code."]}, "run_times": {"this_property": ["r²SCAN single point (12 atoms, 196 k-points, spin-polarised): 17 s on 4 vCPUs (Intel Xeon).", "NumPy and SciPy, dipolar sum over the spin density: 4 s on 4 vCPUs (Intel Xeon).", "r²SCAN single point with force-theorem magnetic anisotropy, continued from the converged state, 2 runs (12 atoms, 196 k-points, spin-polarised): 72 s and 3.0 min (1,568-point k-mesh for the non-self-consistent bands) on 4 vCPUs (Intel Xeon).", "Together these used 18 vCPU-minutes."]}}